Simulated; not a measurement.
{"formula": "Sr2EuPtO6", "space_group": "P2_1/c", "property": "electric field gradients and quadrupole couplings", "method": {"name": "r²SCAN", "program": "dft", "known_error": "In our tests on 74 crystals, none a known magnet or with a U, 83 quadrupole couplings lay typically 10% from the measured ones, but small ones can be far off, and in four salts with nearly degenerate d orbitals Fe's Mössbauer splittings were mostly 1.6 to 3 times too large."}, "notes": ["The gradients are for atoms at rest. Vzz is the tensor's principal value of largest size. A coupling is the size of eQVzz/h, for the isotope's tabulated quadrupole moment Q (Stone, IAEA, INDC(NDS)-0833, 2021). A site's number counts its element's sites in the structure's order.", "Spin–orbit coupling is left out, which can move the gradients at and beside Eu and Pt. In our tests it moved some heavy elements' by next to nothing, and Bi's in Bi₂Se₃ by over half.", "The gradients are those of the magnetic state, whose order, uneven filling of the orbitals or slight distortion can give a site a gradient or an asymmetry that the structure's symmetry forbids. Where it makes a site's atoms differ, the largest is given. An NQR line leaves out the hyperfine field of that order, which would split it.", "The remaining notes are on the crystal's structure and ground state.", "r²SCAN can make the volume of a compound of divalent Eu 5% too small. It also binds trivalent Eu too weakly, by about 0.6 eV for each Eu atom beyond its usual error, in our test against measurement.", "The magnetic orders were compared without spin–orbit coupling, which is strong on Pt, and can change which is lowest.", "r²SCAN can give a metal moments that are too large, or that the real one lacks, and can choose the wrong order."], "caution": "Some of these results are doubtful; see the notes after them.", "structure": {"cell": {"a": 5.818, "b": 5.877, "c": 10.043, "beta": 124.98}, "sites": [["Sr", "4e", 0.2612, 0.0399, 0.7513], ["Eu", "2a", 0, 0, 0], ["Pt", "2d", 0.5, 0, 0.5], ["O", "4e", 0.1855, 0.021, 0.267], ["O", "4e", 0.2724, 0.698, 0.0412], ["O", "4e", 0.3493, 0.2271, 0.0443]], "relaxed_in": "r²SCAN", "starting_structure": "a guess, made by putting other elements into another crystal's structure, and relaxing or resizing it with learned potentials"}, "values": {"sites": {"Sr": {"Vzz_1e21_V_per_m2": -4.32, "asymmetry": 0.29, "isotope": "87Sr", "quadrupole_coupling_size_MHz": 31.9, "highest_NQR_line_MHz": 5.27}, "Eu": {"Vzz_1e21_V_per_m2": null}, "Pt": {"Vzz_1e21_V_per_m2": null}, "O1": {"Vzz_1e21_V_per_m2": 10.3, "asymmetry": 0.06, "Vzz_axis": "towards a neighbouring Pt", "isotope": "17O", "quadrupole_coupling_size_MHz": 6.39, "highest_NQR_line_MHz": 1.92}, "O2": {"Vzz_1e21_V_per_m2": 9.37, "asymmetry": 0.22, "Vzz_axis": "towards a neighbouring Pt", "isotope": "17O", "quadrupole_coupling_size_MHz": 5.8, "highest_NQR_line_MHz": 1.72}, "O3": {"Vzz_1e21_V_per_m2": 10.4, "asymmetry": 0.14, "Vzz_axis": "towards a neighbouring Pt", "isotope": "17O", "quadrupole_coupling_size_MHz": 6.45, "highest_NQR_line_MHz": 1.93}}}, "ground_state": {"method": "r²SCAN", "program": "dft", "energy_above_hull_meV_per_atom": 0, "magnetic_order": "ferrimagnetic"}, "notes_on_the_results": {"notes": ["In 10²¹ V/m², Vzz comes out as +5.74 (asymmetry 0.56) at Eu. That isn't given as a value, since the f shell isn't half full, and this calculation can't be relied on for which of its orbitals are filled.", "In 10²¹ V/m², Vzz comes out as +7.68 (asymmetry 0.54) at Pt. That isn't given as a value, since it's what is left of large parts that cancel, on which our codes have disagreed.", "By Löwdin's projections, O1's p orbital along the axis of Vzz holds 1.48 electrons, and the two across it 1.72 each on average; O2's p orbital along the axis of Vzz holds 1.49 electrons, and the two across it 1.71 each on average; O3's p orbital along the axis of Vzz holds 1.47 electrons, and the two across it 1.72 each on average. These counts move charge from anions to cations, so they compare only between sites with like neighbours, and to about 0.03 electron. In our tests such counts followed large changes of a gradient, but not always those of about 10%.", "At Sr, a coarser mesh of k-points may change the gradient by up to a quarter, or by 0.04 × 10²¹ V/m² where it is small.", "The remaining notes are on the crystal's structure and ground state.", "Its Eu has a moment of about 6 μB, which marks it as trivalent, or nearly so. The real trivalent ion has no moment in its ground state, since its orbital moment, which is left out here, cancels its spin. r²SCAN also puts its one empty majority-spin 4f level at or just above the Fermi level, which closes any real gap or makes it far too narrow.", "r²SCAN puts europium's filled 4f states too high, which often closes a gap, and then makes its magnetic order unreliable. In that functional the crystal's electrons nearly fill whole bands, so the real one may well be a semiconductor."]}, "run_times": {"this_property": ["r²SCAN single point with electric field gradients, 2 runs (20 atoms, spin-polarised): 5.5 min (300 k-points) and 14 min (672 k-points) on 16 vCPUs (Intel Xeon).", "r²SCAN single point (20 atoms, 300 k-points, spin-polarised): 7.5 min on 16 vCPUs (Intel Xeon).", "Together these used 7.2 vCPU-hours."]}}